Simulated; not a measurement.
{"formula": "K2Pd3Ag", "space_group": "R-3m", "property": "orbital make-up of the electronic states", "method": {"name": "r²SCAN, with Löwdin's projections of the states", "program": "our DFT code", "known_error": "In our tests on 61 crystals, our DFT code and VASP agreed within 0.05 eV on a centre and 1 point on a share nine times in ten, but another choice of orbitals often changes a share by 10 to 60% of itself, and typically moves a centre by 0.1 eV, or by 0.3 for an early metal's d and 0.7 for a metal's p."}, "notes": ["Our DFT code projects the states on free atoms' orbitals, made orthogonal by Löwdin's method, and our own script averages over energy, so counts and shares are approximate.", "A shell's centre is the mean energy of the middle 80% of its filled states, over all its element's atoms, and its marks are the means around their 10% and 90% points. Its count includes its share of the bonds, so a formally empty shell has one too.", "Energies are from the Fermi level, and states are counted down to −12 eV, or −17 for K 3p. A shell may have gaps between its marks, so its centre is a mean and needn't be a level. Weight in a distant band can pull a mark far out, and the centre too.", "Densities of states are of both spins, and are converged to about 5%, except beside narrow peaks and in dips. Those at the Fermi level are averaged over about 0.1 eV, so beside a steep edge they take in its tail.", "The empty d shell of K isn't projected on, though those of Ca, Sr and Ba are. So the other atoms' figures take in part of that weight, and can read up to about a fifth higher than they would beside one of those three.", "The rest of the states lies in shells that aren't named, such as most elements' outer s, or in no orbital, as between the atoms. Most metals' empty p shells aren't projected on, so their neighbours' counts and shares take in part of that weight."], "structure": {"cell": {"a": 5.571, "c": 13.906}, "sites": [["K", "6c", 0, 0, 0.3759], ["Pd", "9d", 0.5, 0, 0.5], ["Ag", "3a", 0, 0, 0]], "relaxed_in": "r²SCAN", "starting_structure": "a calculated one from the Alexandria database"}, "values": {"filled_shells": {"K 3p": {"electrons_per_atom": 6.0, "centre_eV": -14.06, "lower_mark_eV": -14.3, "upper_mark_eV": -13.8}, "Pd 4d": {"electrons_per_atom": 9.5, "centre_eV": -1.7, "lower_mark_eV": -3.1, "upper_mark_eV": -0.6}, "Ag 4d": {"electrons_per_atom": 9.9, "centre_eV": -4.18, "lower_mark_eV": -4.6, "upper_mark_eV": -2.8}}, "states_at_the_fermi_level_per_eV_per_atom": 0.31, "mean_states_per_eV_per_atom_in_ranges_from_the_fermi_level": {"−1.5 to 0 eV": 1.61, "−0.3 to 0 eV": 0.52, "0 to 0.3 eV": 0.24, "0 to 1.5 eV": 0.21}, "shares_at_the_fermi_level_percent": {"Pd 4d": 67, "Ag 4d": 2, "the rest": 31}, "states_at_the_fermi_level_per_eV_per_atom_of_its_element": {"Pd 4d": 0.41, "Ag 4d": 0.039}}, "ground_state": {"method": "r²SCAN", "program": "our DFT code", "energy_above_hull_meV_per_atom": 0, "magnetic_order": "none"}, "notes_on_the_results": {"notes": ["Within 1.5 eV of the Fermi level the density of states, per eV and atom and averaged over about 0.1 eV, is highest (2.54) at −0.85 eV. It stays above half of that from −2.63 to −0.48 eV, which reaches beyond those 1.5 eV. Within 1.5 eV of the Fermi level it is lowest (0.071) at +0.75 eV."]}, "run_times": {"this_property": ["Our DFT code, r²SCAN single point with density of states (6 atoms, 8×8×8 k-mesh, 15×15×15 k-mesh for the density of states): 23 s on 16 vCPUs (Intel Xeon)."]}}